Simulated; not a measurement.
{"material": "amorphous SiO₂/largely crystalline HfO₂ with an oxide layer of Ti, at 3.6×10¹⁴ cations/cm²", "family": "thinner and thicker dipole layers between amorphous silica and largely crystalline hafnia", "design": {"dopant": "Ti", "codopant": null, "share": 50, "cations": 4}, "added_cations_1e14_per_cm2": {"Ti": 3.63}, "method": "Learned potentials made this structure. NEP89 quenched the two films, and PET-MAD relaxed them, and then, with every mass set to 25 u, melted the middle of the stack at 5000 K, held it at 3200 K for 4.5 ps, cooled it to 1400 K in 9 ps and then to 100 K, and relaxed it. r²SCAN at 500 eV (PAW, Γ point, dipole correction) then relaxed it for up to 12 steps, towards 0.12 eV/Å. Atoms tagged 0 stayed where the potentials put them, and those tagged 2 moved as one body. The undoped stacks' and crystalline oxides' values were calculated beforehand in the DFT code, with the same PAW files. A threshold shift is the vacuum step of a blank, which is the same stack with a layer of HfO₂, less this stack's. The blank's layer has as many cations as this one. What HSE06 adds to the blank is taken from a blank with eight. No cell was tested for whether bonds still join the silica to the hafnia.", "check_against_measurements": "At this dose the method failed its check. With La, Al and Y, mean shifts from the blank were 0.165 V off, where predicting no shift gives 0.166, though the three came out in the measured order. From the stack with no layer, which wasn't the check's zero, they were 0.05 V off. The measured values were interpolated or scaled from other doses, and the other elements and quantities are unchecked at this one. Measured with Ti alone, in other stacks: about +0.25 V for 1 nm of its oxide (Maeng et al., Applied Physics Letters 96, 082905, 2010).", "limits": "There is no silicon channel, gate metal or fixed charge, and the layer was put at the interface by hand. The potentials have no explicit long-range electrostatics. PET-MAD's energies favour large dipoles more than r²SCAN's do, so it probably exaggerates differences between layers. The slab's free faces can set its gap. The melt's height is fixed by an assumed volume for each oxide, which the added thickness mostly repeats.", "note": "This is one small glass. Its step scatters from glass to glass by 0.6 to 1.2 V, depending on the layer, so only the mean of many is a prediction. A state's shares are as the DFT code divides it among the atoms, and another division would give other shares.", "zero_of_the_shifts": "The blank only adds HfO₂ to HfO₂, which should shift nothing, yet its vacuum step lies 0.21 ± 0.05 V from that of the stack with no layer, for an unknown cause. So the zero of these shifts is unsure by about that much, and those from the blank were mostly more negative than the measured ones. This layer's mean shift is negative from the blank and positive from the stack with no layer, so the calculation doesn't show which way it moves a threshold.", "threshold_shift_of_all_cells_V": {"mean": -0.083, "standard_error": 0.065, "cells": 126, "mean_from_the_stack_with_no_layer": 0.122}, "r2SCAN": {"vacuum_step_hafnia_less_silica_eV": -1.429, "slab_gap_eV": 2.705, "highest_filled_state_shares": {"O": 0.94, "Si": 0.02, "Hf": 0.03, "Ti": 0.01}, "lowest_empty_state_shares": {"O": 0.18, "Si": 0.0, "Hf": 0.02, "Ti": 0.79}, "threshold_shift_V": -0.277, "largest_force_left_eV_per_angstrom": 0.092, "dopants": {"Ti": {"effective_coordination_number": 4.19, "oxygen_bond_angstrom": 1.868, "share_of_its_oxygens_on_Si": 0.47, "share_of_its_oxygens_on_Hf": 0.53}}, "Si_O_Si_bridges": 43, "oxygens_on_one_Si": 10, "O_O_bonds": 0}, "structure_from_the_learned_potentials": {"cell_angstrom": [10.5, 10.5, 28.0], "elements": "O O O O O Si Si O Si Si Si Si O O O O O O Si O O O Si O Si Si O Si Si O O O O O O Si O O O O Si O O O O Si Si Si O O O Si Si Si O O O O O O O Si O O O Si O O Si Si O O Hf Hf O Hf Hf O Hf O O O O O Hf O O O O Hf O O Hf Hf Hf Hf Hf O Hf O O Hf Hf O O O O O O O O Hf O O Hf O Hf O O O O O Hf O O Hf O O O O O Hf O O O O Hf O Hf O O O Hf O O O Ti O O O O O Ti O Ti Ti", "tags": "111000101010110100111100010011000101110011101011010100111101110001110000212121122211121111122121111122212111222222222221211111122122211121121222111111111111", "positions_angstrom": [[7.79, 0.493, 10.405], [1.492, 7.728, 10.027], [9.704, 7.917, 13.486], [3.056, 2.138, 5.405], [9.836, 2.84, 7.698], [6.588, 8.017, 8.655], [9.704, 6.591, 12.608], [6.633, 6.939, 7.451], [2.92, 8.247, 9.49], [5.746, 5.693, 6.963], [5.381, 3.753, 11.158], [9.728, 3.36, 6.144], [9.958, 9.638, 10.352], [2.326, 0.439, 14.943], [7.892, 8.933, 8.5], [1.532, 10.36, 11.994], [4.562, 0.267, 6.572], [6.863, 2.815, 7.638], [6.777, 6.354, 11.405], [7.809, 1.772, 16.783], [7.463, 2.022, 12.83], [6.75, 7.316, 10.117], [1.737, 2.535, 6.239], [1.404, 1.349, 7.315], [3.181, 6.99, 6.818], [0.754, 6.277, 10.08], [0.522, 5.616, 8.647], [4.098, 9.515, 7.439], [7.514, 9.482, 14.288], [3.837, 8.6, 13.489], [2.936, 9.624, 8.591], [5.341, 8.984, 8.328], [10.031, 4.957, 6.269], [9.764, 1.159, 12.029], [1.696, 6.51, 6.417], [0.308, 0.378, 11.053], [3.962, 8.455, 10.741], [2.955, 6.57, 12.091], [3.284, 7.019, 8.453], [5.412, 4.876, 8.324], [6.434, 2.954, 13.726], [0.652, 1.422, 9.818], [6.598, 4.816, 11.0], [1.871, 3.975, 7.007], [3.991, 4.498, 10.835], [6.883, 3.196, 6.043], [1.66, 5.142, 14.171], [2.759, 5.014, 11.692], [3.531, 8.483, 6.316], [2.476, 4.261, 13.076], [0.426, 2.668, 5.283], [4.114, 7.673, 12.158], [5.512, 3.273, 8.438], [0.095, 1.511, 8.27], [9.972, 6.588, 11.014], [8.042, 6.292, 12.493], [1.471, 5.01, 10.769], [1.249, 8.619, 14.585], [6.562, 4.777, 5.914], [5.238, 3.142, 12.618], [7.876, 9.956, 12.787], [8.708, 10.07, 9.365], [9.449, 0.382, 8.173], [4.343, 6.039, 6.238], [8.344, 2.953, 5.436], [8.173, 0.827, 12.001], [5.574, 2.712, 9.942], [5.518, 6.86, 12.312], [0.892, 5.282, 7.109], [4.426, 1.811, 6.196], [4.299, 2.592, 7.619], [5.72, 2.302, 5.348], [7.309, 1.78, 22.287], [0.423, 2.623, 18.645], [2.056, 0.637, 22.706], [0.327, 8.031, 18.534], [3.808, 1.787, 22.286], [1.585, 4.366, 15.526], [9.098, 0.251, 17.32], [2.053, 5.89, 22.714], [0.306, 3.04, 20.708], [9.056, 8.33, 22.656], [5.377, 9.31, 19.116], [5.458, 6.318, 15.392], [3.937, 2.588, 18.593], [5.561, 0.636, 22.71], [3.643, 6.484, 17.054], [1.97, 6.847, 18.79], [2.166, 1.553, 18.712], [7.467, 2.909, 18.547], [8.895, 4.336, 19.114], [0.304, 5.566, 20.9], [3.804, 7.04, 22.284], [2.137, 0.199, 17.052], [9.057, 9.698, 21.178], [5.407, 5.244, 17.294], [5.934, 0.937, 16.434], [5.569, 4.211, 19.063], [7.178, 8.402, 18.638], [8.891, 7.074, 18.456], [9.054, 5.888, 22.717], [0.306, 1.783, 22.287], [5.558, 9.701, 21.181], [5.804, 1.751, 18.486], [5.556, 5.892, 22.714], [2.117, 9.406, 18.844], [3.799, 3.991, 17.153], [2.074, 4.082, 19.058], [7.309, 0.315, 20.889], [5.556, 3.079, 22.661], [9.057, 3.075, 22.67], [2.055, 9.704, 21.178], [2.053, 8.332, 22.65], [0.305, 8.292, 20.697], [7.307, 7.037, 22.286], [0.305, 0.318, 20.892], [9.056, 4.447, 21.195], [7.316, 3.038, 20.708], [5.552, 8.333, 22.656], [5.778, 6.97, 18.259], [3.807, 8.292, 20.698], [0.378, 1.297, 17.01], [1.98, 5.193, 17.353], [0.343, 6.727, 16.76], [8.605, 6.462, 15.548], [9.115, 5.45, 17.331], [2.612, 6.443, 14.641], [7.311, 8.287, 20.7], [3.805, 5.565, 20.901], [7.194, 9.822, 17.292], [3.81, 0.318, 20.894], [5.556, 4.453, 21.192], [2.058, 3.078, 22.662], [7.294, 4.511, 17.06], [0.144, 4.168, 17.41], [3.536, 8.88, 16.59], [0.304, 7.039, 22.284], [3.943, 1.106, 17.024], [3.752, 8.059, 18.537], [9.055, 0.632, 22.708], [9.137, 9.5, 19.023], [7.308, 5.564, 20.9], [2.053, 4.451, 21.19], [3.808, 3.04, 20.704], [0.238, 5.601, 13.435], [6.278, 10.313, 14.853], [2.214, 9.804, 13.659], [8.861, 9.556, 15.298], [5.798, 2.409, 15.087], [6.975, 7.984, 14.168], [9.121, 1.678, 18.889], [7.066, 4.419, 14.039], [10.167, 8.097, 15.31], [0.242, 9.27, 16.922], [3.874, 7.428, 15.391], [7.15, 6.224, 14.481]]}, "structure_after_r2SCAN": {"cell_angstrom": [10.5, 10.5, 28.0], "elements": "O O O O O Si Si O Si Si Si Si O O O O O O Si O O O Si O Si Si O Si Si O O O O O O Si O O O O Si O O O O Si Si Si O O O Si Si Si O O O O O O O Si O O O Si O O Si Si O O Hf Hf O Hf Hf O Hf O O O O O Hf O O O O Hf O O Hf Hf Hf Hf Hf O Hf O O Hf Hf O O O O O O O O Hf O O Hf O Hf O O O O O Hf O O Hf O O O O O Hf O O O O Hf O Hf O O O Hf O O O Ti O O O O O Ti O Ti Ti", "tags": "111000101010110100111100010011000101110011101011010100111101110001110000212121122211121111122121111122212111222222222221211111122122211121121222111111111111", "positions_angstrom": [[7.684, 0.523, 10.347], [1.401, 7.731, 9.987], [9.461, 7.832, 13.461], [3.056, 2.138, 5.405], [9.836, 2.84, 7.698], [6.588, 8.017, 8.655], [9.462, 6.534, 12.54], [6.633, 6.939, 7.451], [2.845, 8.24, 9.472], [5.746, 5.693, 6.963], [5.126, 3.68, 11.116], [9.728, 3.36, 6.144], [9.86, 9.682, 10.382], [1.987, 0.458, 14.929], [7.892, 8.933, 8.5], [1.362, 10.404, 12.028], [4.562, 0.267, 6.572], [6.863, 2.815, 7.638], [6.568, 6.315, 11.367], [7.389, 1.678, 16.734], [7.231, 2.033, 12.792], [6.662, 7.289, 10.101], [1.737, 2.535, 6.239], [1.404, 1.349, 7.315], [3.181, 6.99, 6.818], [0.61, 6.309, 10.078], [0.522, 5.616, 8.647], [4.098, 9.515, 7.439], [7.227, 9.476, 14.204], [3.572, 8.518, 13.511], [2.936, 9.624, 8.591], [5.341, 8.984, 8.328], [10.031, 4.957, 6.269], [9.579, 1.223, 12.009], [1.696, 6.51, 6.417], [0.167, 0.444, 11.077], [3.813, 8.448, 10.774], [2.827, 6.472, 12.065], [3.284, 7.019, 8.453], [5.412, 4.876, 8.324], [6.132, 2.899, 13.68], [0.59, 1.454, 9.839], [6.299, 4.791, 10.996], [1.871, 3.975, 7.007], [3.704, 4.345, 10.758], [6.883, 3.196, 6.043], [1.325, 5.023, 14.103], [2.542, 4.927, 11.678], [3.531, 8.483, 6.316], [2.223, 4.167, 13.052], [0.426, 2.668, 5.283], [3.915, 7.632, 12.168], [5.512, 3.273, 8.438], [0.095, 1.511, 8.27], [9.794, 6.661, 10.957], [7.827, 6.212, 12.427], [1.212, 5.024, 10.83], [0.977, 8.613, 14.603], [6.562, 4.777, 5.914], [4.95, 3.038, 12.557], [7.68, 9.984, 12.737], [8.652, 10.105, 9.354], [9.449, 0.382, 8.173], [4.343, 6.039, 6.238], [8.344, 2.953, 5.436], [7.991, 0.861, 11.961], [5.491, 2.669, 9.922], [5.337, 6.846, 12.29], [0.892, 5.282, 7.109], [4.426, 1.811, 6.196], [4.299, 2.592, 7.619], [5.72, 2.302, 5.348], [6.859, 1.662, 22.222], [-0.04, 2.558, 18.574], [1.606, 0.518, 22.641], [-0.102, 7.935, 18.484], [3.359, 1.669, 22.221], [1.183, 4.262, 15.458], [8.672, 0.161, 17.272], [1.603, 5.772, 22.649], [-0.144, 2.922, 20.642], [8.606, 8.212, 22.59], [4.943, 9.213, 19.048], [5.079, 6.312, 15.343], [3.504, 2.506, 18.518], [5.111, 0.518, 22.644], [3.236, 6.396, 17.012], [1.525, 6.749, 18.712], [1.718, 1.479, 18.645], [7.035, 2.812, 18.487], [8.494, 4.214, 19.044], [-0.146, 5.447, 20.834], [3.354, 6.922, 22.219], [1.71, 0.139, 17.024], [8.607, 9.58, 21.112], [4.988, 5.156, 17.225], [5.53, 0.844, 16.357], [5.112, 4.123, 18.992], [6.743, 8.308, 18.57], [8.464, 6.971, 18.388], [8.604, 5.77, 22.652], [-0.144, 1.665, 22.222], [5.108, 9.583, 21.116], [5.378, 1.669, 18.412], [5.106, 5.774, 22.648], [1.691, 9.311, 18.801], [3.379, 3.904, 17.067], [1.636, 3.99, 18.981], [6.859, 0.197, 20.824], [5.106, 2.96, 22.596], [8.607, 2.957, 22.604], [1.606, 9.586, 21.112], [1.603, 8.213, 22.585], [-0.145, 8.173, 20.632], [6.857, 6.919, 22.221], [-0.145, 0.2, 20.826], [8.606, 4.329, 21.129], [6.866, 2.92, 20.643], [5.102, 8.214, 22.591], [5.361, 6.869, 18.208], [3.357, 8.174, 20.633], [-0.066, 1.225, 16.953], [1.567, 5.099, 17.27], [-0.072, 6.673, 16.656], [8.171, 6.386, 15.5], [8.676, 5.365, 17.251], [2.221, 6.35, 14.58], [6.861, 8.169, 20.634], [3.355, 5.446, 20.836], [6.762, 9.718, 17.205], [3.36, 0.2, 20.828], [5.106, 4.334, 21.126], [1.608, 2.96, 22.596], [6.869, 4.416, 17.013], [-0.286, 4.106, 17.326], [3.146, 8.804, 16.549], [-0.146, 6.921, 22.218], [3.53, 1.022, 16.982], [3.329, 7.963, 18.487], [8.605, 0.513, 22.642], [8.688, 9.392, 18.956], [6.858, 5.446, 20.835], [1.603, 4.333, 21.125], [3.358, 2.922, 20.639], [-0.075, 5.476, 13.341], [5.963, 10.285, 14.742], [1.968, 9.794, 13.68], [8.539, 9.515, 15.248], [5.464, 2.342, 15.024], [6.711, 7.975, 14.064], [8.677, 1.57, 18.844], [6.692, 4.392, 13.99], [9.87, 8.053, 15.272], [-0.145, 9.203, 16.9], [3.463, 7.357, 15.356], [6.759, 6.208, 14.397]]}, "run_times": ["melt and quench of 2 cells with the learned potential PET-MAD, 64 runs (156 atoms): 2,020 to 5,730 s each on 4 vCPUs (AMD EPYC, Intel Xeon).", "r²SCAN relaxation, 128 runs (156 atoms): 102 to 724 s each on 16 vCPUs (AMD EPYC, Intel Xeon).", "HSE06 single point, 4 runs (156 atoms): 364 to 575 s each on 16 vCPUs (AMD EPYC)."]}